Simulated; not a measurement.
{"reaction": "[GeCl2]2 → 2 GeCl2", "what": "Splitting the dimer of germanium dichloride, in the gas", "about": "Each species is calculated as one uncharged molecule in vacuum, in its lowest form found, whatever its form in a real solid, liquid or vapour. Molecules are chosen to fill series, and some have never been made.", "series": ["Splitting the dimer of MCl2, in the gas", "Splitting the dimer of GeZ2, in the gas"], "method": {"program": "The DFT code, in Gaussian basis sets, with all electrons and scalar relativity (X2C).", "structures": "Shapes, conformers and spins were searched with the learned potential OrbMol-v2. The lowest few of each spin were then relaxed in PBE0-D3(BJ), which also gave the harmonic vibrations. That used x2c-TZVPPall on C and H, and the energies' basis on other atoms.", "energies": "Single points on those structures, each with a search for lower electronic states, in x2c-TZVPPall (quadruple zeta from K on) with added diffuse functions, and with no counterpoise correction. Open shells are unrestricted, and so is a singlet where that lowers it. Each species has the spin that is lowest in ωB97M-V, which is the main method. ωB97M(2) is a double hybrid.", "CCSD(T)": "On restricted Hartree–Fock orbitals, in x2c-TZVPPall, plus MP2's change on going to x2c-QZVPPall with added diffuse functions. Hf to Hg instead have cc-pwCVTZ-PP and cc-pwCVQZ-PP, with core potentials. The valence is correlated, with any shells just under it, and the rest is frozen. It isn't extrapolated to a complete basis.", "thermal_terms": "An ideal gas at 1 bar, of rigid rotors with PBE0-D3(BJ)'s unscaled harmonic vibrations. The entropy of modes under about 100 cm⁻¹ is damped by Grimme's formula. Only one conformer counts, so entropies and free energies of floppy molecules are rough. All the methods share these terms, and the spin–orbit shift.", "charges_and_bond_orders": "Intrinsic charges and spin populations come from the DFT code's own form of intrinsic atomic orbitals, and bond orders are Wiberg–Mayer indices in similar orbitals.", "spin_orbit_coupling": "Only degenerate radicals' first-order lowering is counted, from their PBE0 orbitals, or for a free atom from the DFT code's built-in PBE atom."}, "check_against_measurements": "This reaction counts as unchecked, as the check had too few cases like it. On 20 measured enthalpies of splitting dimers (halides of Li, Na, K, Al, Ga, In, Sn and Fe, and Al2Me6), ωB97M-V is off by a mean of 5 kJ/mol (3.1%), and passes the marks that were set beforehand.", "check_of_the_search": "Of 139 random reactions that were searched again, with 2.5 times the effort and other random starts, 0 of 263 species and 2 of 32 saddles came out over 4 kJ/mol lower. The largest fall in a barrier was 41 kJ/mol (13%). The reaction enthalpies moved by a mean of 0.1 kJ/mol (0.04%). That leaves out 1 whose repeat hadn't ended.", "products_less_reactants": {"enthalpy_at_298_K_kJ_per_mol": {"ωB97M-V": 71.5, "PBE0-D3(BJ)": 78.4, "r²SCAN-D4": 76.2, "ωB97M(2)": 69.1, "CCSD(T)": 65.8}, "agreement": "The 5 values agree on its sign. They span 13 kJ/mol, or 18% of ωB97M-V's.", "its_parts_kJ_per_mol": {"ωB97M-V electronic energy": 76.2, "spin–orbit shift": 0.0, "PBE0-D3(BJ) zero-point energy": -2.8, "heating to 298 K": -1.9}, "PBE0-D3(BJ)_entropy_at_298_K_J_per_mol_K": 163, "ωB97M-V_Gibbs_energy_at_1_bar_kJ_per_mol": {"298 K": 23, "500 K": -12, "700 K": -46}, "D3(BJ)_dispersion's_part_of_PBE0's_value_kJ_per_mol": 15.7}, "ceilings_on_the_rate": {"method": "A rough ceiling, as no path was searched: the equilibrium constant, times the rate at which the two products would rejoin if every collision of hard spheres 5 Å across did so, and at most kT/h. A barrier to rejoining, a change of spin or the need to line up makes the real rate lower, perhaps by powers of ten. It's the forward rate alone, in the high-pressure limit, so a small molecule at a reactor's pressure can be far slower, and a surface far faster. The rates aren't checked against measurements, and an error of 10 kJ/mol changes one 8-fold at 300 °C. The methods share their entropies, whose error can be tenfold too, and isn't in the spread.", "200 °C": {"log10_of_the_rate_per_s": {"ωB97M-V": 10.2, "PBE0-D3(BJ)": 9.4, "r²SCAN-D4": 9.7, "ωB97M(2)": 10.4, "CCSD(T)": 10.8}, "spread_across_methods_in_powers_of_ten": 1.4, "in_ωB97M-V": {"set_by": "the products' parting", "ΔH_kJ_per_mol": 69, "log10_of_the_prefactor_of_exp(−ΔH/RT)_per_s": 17.7}}, "300 °C": {"log10_of_the_rate_per_s": {"ωB97M-V": 11.6, "PBE0-D3(BJ)": 10.9, "r²SCAN-D4": 11.1, "ωB97M(2)": 11.8, "CCSD(T)": 12.1}, "spread_across_methods_in_powers_of_ten": 1.1, "in_ωB97M-V": {"set_by": "the products' parting", "ΔH_kJ_per_mol": 67, "log10_of_the_prefactor_of_exp(−ΔH/RT)_per_s": 17.6}}, "400 °C": {"log10_of_the_rate_per_s": {"ωB97M-V": 12.5, "PBE0-D3(BJ)": 12.0, "r²SCAN-D4": 12.1, "ωB97M(2)": 12.7, "CCSD(T)": 12.9}, "spread_across_methods_in_powers_of_ten": 1.0, "in_ωB97M-V": {"set_by": "the products' parting", "ΔH_kJ_per_mol": 65, "log10_of_the_prefactor_of_exp(−ΔH/RT)_per_s": 17.6}}}, "species": [{"species": "[GeCl2]2", "name": "germanium dichloride dimer", "formula": "Cl4Ge2", "spin": "singlet", "starts_relaxed": {"by the learned potential": 48, "by DFT, until clearly higher": 5}, "in_PBE0-D3(BJ)": {"bonds_to_the_centre": [{"ligand": "Cl", "count": 1, "distances_Å": {"Ge–Cl": 2.207}, "bond_order": 0.95, "relaxed_force_constant_N_per_m": 181, "ligand's_intrinsic_charge_e": -0.34}, {"ligand": "Cl", "count": 2, "binds": "bridging", "distances_Å": {"Ge–Cl": [2.427, 2.461]}, "sum_of_those_bonds'_orders": 1.13, "ligand's_intrinsic_charge_e": -0.26}, {"ligand": "Cl", "count": 1, "distances_Å": {"Ge–Cl": 2.188}, "bond_order": 1.0, "relaxed_force_constant_N_per_m": 203, "ligand's_intrinsic_charge_e": -0.32}], "angles_degrees": {"Cl–Ge–Cl": [86, 95]}, "distance_between_the_centres_Å": 3.383, "bond_order_between_the_centres": 0.03, "centre's_charge_e": {"intrinsic": 0.57, "Bader": 1.16}, "dipole_moment_D": 1.14, "highest_filled_level_eV": -7.93, "orbital_gap_eV": 5.69, "zero_point_energy_kJ_per_mol": 14.1, "entropy_at_298_K_J_per_mol_K": 428, "strongest_harmonic_infrared_bands_[cm⁻¹,km/mol]": [[247, 158], [264, 54], [277, 13], [375, 33], [389, 107]], "atoms_Å": "Ge 0.000 0.000 0.000; Cl -1.255 0.546 -1.731; Cl -1.585 -1.597 0.910; Ge -3.095 0.300 1.331; Cl -3.332 -0.059 3.476; Cl -1.017 1.604 1.515"}}, {"species": "GeCl2", "name": "germanium dichloride", "formula": "Cl2Ge", "spin": "singlet", "spins_tried": ["singlet", "triplet"], "starts_relaxed": {"by the learned potential": 14, "by DFT, until clearly higher": 7}, "in_PBE0-D3(BJ)": {"bonds_to_the_centre": [{"ligand": "Cl", "count": 2, "distances_Å": {"Ge–Cl": 2.182}, "bond_order": 1.04, "relaxed_force_constant_N_per_m": 213, "ligand's_intrinsic_charge_e": -0.31}], "angles_degrees": {"Cl–Ge–Cl": [100]}, "centre's_charge_e": {"intrinsic": 0.61, "Bader": 1.14}, "dipole_moment_D": 2.1, "highest_filled_level_eV": -8.22, "orbital_gap_eV": 5.13, "zero_point_energy_kJ_per_mol": 5.6, "entropy_at_298_K_J_per_mol_K": 296, "strongest_harmonic_infrared_bands_[cm⁻¹,km/mol]": [[155, 2], [380, 124], [403, 49]], "atoms_Å": "Ge 0.000 0.000 0.000; Cl 1.237 0.302 -1.771; Cl 1.312 -1.291 1.171"}}], "notes_on_the_results": {"remarks": ["The dimer is bridged by 2 Cl."]}, "run_times": ["search over shapes, conformers and spins, with the learned potential OrbMol-v2, 2 runs (3 to 6 atoms): 15 to 50 s each on 4 vCPUs (AMD EPYC).", "PBE0-D3(BJ) relaxations and vibrations, in the DFT code, 2 runs (3 to 6 atoms): 89 to 538 s each on 4 vCPUs (AMD EPYC).", "single points in four functionals, with PBE0's charges and bond orders, in the DFT code, 2 runs (3 to 6 atoms): 13 to 94 s each on 4 vCPUs (AMD EPYC).", "CCSD(T) in a triple-zeta basis, and MP2 in a quadruple-zeta one, in the DFT code (6 atoms): 52 s on 16 vCPUs (AMD EPYC).", "CCSD(T) in a triple-zeta basis, and MP2 in a quadruple-zeta one, in the DFT code (3 atoms): 6 s on 4 vCPUs (AMD EPYC)."]}